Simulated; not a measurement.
{"formula": "Ba4GeI3", "space_group": "P2/c", "property": "electric field gradients and quadrupole couplings", "method": {"name": "r²SCAN+rVV10", "program": "dft", "known_error": "In our tests on 74 crystals, 83 quadrupole couplings of various elements lay typically 10% from the measured ones, and within 25% four times in five, though small ones can be far off."}, "notes": ["The gradients are for atoms at rest. Vzz is the tensor's principal value of largest size. A coupling is the size of eQVzz/h, for the isotope's tabulated quadrupole moment Q (Stone, IAEA, INDC(NDS)-0833, 2021). A site's number counts its element's sites in the structure's order.", "Spin–orbit coupling is left out, which can move the gradients at and beside I. In our tests it moved some heavy elements' by next to nothing, and Bi's in Bi₂Se₃ by over half."], "caution": "Some of these results are doubtful; see the notes after them.", "values": {"sites": {"Ba1": {"Vzz_1e21_V_per_m2": -7.6, "asymmetry": 0.82, "isotope": "137Ba", "quadrupole_coupling_size_MHz": 43.3, "highest_NQR_line_MHz": 24.0}, "Ba2": {"Vzz_1e21_V_per_m2": -7.07, "asymmetry": 0.07, "isotope": "137Ba", "quadrupole_coupling_size_MHz": 40.3, "highest_NQR_line_MHz": 20.2}, "Ge": {"Vzz_1e21_V_per_m2": 0.95, "asymmetry": 0.81, "isotope": "73Ge", "quadrupole_coupling_size_MHz": 4.48, "highest_NQR_line_MHz": 0.706}, "I1": {"Vzz_1e21_V_per_m2": 2.75, "asymmetry": 0.39, "Vzz_axis": "along a", "isotope": "127I", "quadrupole_coupling_size_MHz": 45.8, "highest_NQR_line_MHz": 13.4}, "I2": {"Vzz_1e21_V_per_m2": -1.66, "asymmetry": 0.31, "Vzz_axis": "at 19° to its shortest bond (to Ba)", "isotope": "127I", "quadrupole_coupling_size_MHz": 27.7, "highest_NQR_line_MHz": 8.16}, "I3": {"Vzz_1e21_V_per_m2": 1.79, "asymmetry": 0.98, "isotope": "127I", "quadrupole_coupling_size_MHz": 29.8, "highest_NQR_line_MHz": 7.91}}}, "structure": {"cell": {"a": 8.608, "b": 9.878, "c": 8.503, "beta": 109.35}, "sites": [["Ba", "4g", 0.2197, 0.1068, 0.0024], ["Ba", "4g", 0.2306, 0.3566, 0.4779], ["Ge", "2e", 0, 0.1322, 0.25], ["I", "2e", 0, 0.6255, 0.25], ["I", "2f", 0.5, 0.3796, 0.25], ["I", "2f", 0.5, 0.8683, 0.25]], "relaxed_in": "r²SCAN+rVV10", "starting_structure": "a calculated one from the Alexandria database"}, "ground_state": {"method": "r²SCAN+rVV10", "program": "dft", "energy_above_hull_meV_per_atom": 3, "magnetic_order": "none"}, "notes_on_the_results": {"notes": ["At I3, a coarser mesh of k-points changes the gradient by 7%.", "By Löwdin's projections, I1's p orbital along the axis of Vzz holds 1.75 electrons, and the two across it 1.74 each on average; I2's p orbital along the axis of Vzz holds 1.75 electrons, and the two across it 1.78 each on average; I3's p orbital along the axis of Vzz holds 1.76 electrons, and the two across it 1.75 each on average. These counts move charge from anions to cations, so they compare only between sites with like neighbours, and to about 0.03 electron. In our tests an imbalance of under 0.2 electron followed the gradient poorly.", "At Ba1, Ba2 and Ge, a coarser mesh of k-points may change the gradient by up to a quarter, or by 0.04 × 10²¹ V/m² where it is small.", "Where the asymmetry is near 1, Vzz's sign and axis say little."]}, "run_times": {"this_property": ["r²SCAN+rVV10 single point with electric field gradients, 2 runs (16 atoms): 37 s (128 k-points) and 1.9 min (300 k-points) on 16 vCPUs (Intel Xeon).", "r²SCAN+rVV10 single point (16 atoms, 128 k-points): 74 s on 16 vCPUs (Intel Xeon).", "Together these used 59 vCPU-minutes."]}}